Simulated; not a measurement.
{"material": "amorphous Ge₄₈Se₃₈Te₁₄", "family": "selector and phase-change alloys", "design": {"base": "Ge", "second": "Te", "second_percent": 14, "third": "Se", "third_percent": 38, "fourth": null, "fourth_percent": 0}, "nominal_atomic_percent": {"Ge": 48.0, "Se": 38.0, "Te": 14.0}, "method": "One cell of this glass, which learned potentials quenched from the melt and DFT then relaxed. One cell's values scatter about the glass's. The melts were cooled under a load, which was chosen to bring six trial glasses near their measured densities. So fast a quench leaves more disorder than a real glass has, and the composition may really crystallise or unmix. VASP then calculated the cells in r²SCAN+rVV10 at one k-point, without spin. A cell counts as relaxed if no force is over 0.15 eV/Å. A learned potential proposes how the ions follow a strain or a field, and directions in which it slides are pinned. That can leave one cell's modulus a fifth too high. The moduli are Voigt's averages, an upper bound. Neighbours are counted within 0.4 Å of the sum of their covalent radii but not across four-membered rings, and their means are over the atoms. The mean bond length averages each kind of bond's median. The formation energy is from the elements' crystals and molecules, whose runs had their own cutoff and k-meshes, with no correction. The electrons' responses are plain r²SCAN's. The spectrum is of independent electrons on a finer mesh, with the empty bands raised by HSE06's shift. Tauc's line is fitted where α is 100,000 to 400,000 per cm. The index is at 1550 nm, from that spectrum alone. The index leaves out the defects' absorption, below the Tauc gap or under 0.25 eV in r²SCAN. A nearly gapless cell's index can be a fifth from the others'.", "check_against_measurements": {"summary": "Against measurements on chalcogenide films and glasses, this method's mean error, and its root-mean-square error in a change, were: density 3% low and 4% (32 cases, and 1 with no value); Young's modulus 14% low and 20% (32 cases); index 7% high and 11% (18 cases); dielectric constant κ 4% high and 24% (8 cases, and 2 with no value); Tauc gap 22% low and 29% (27 cases). Over amorphous materials of all sorts, they were 1% high and 2% for 50 bond lengths, and 1% high and 13% for 53 coordination numbers. Between like materials the Tauc gap did no better than predicting no change. There were too few cases to judge dielectric constant κ. No formation energy or thermal conductivity was compared.", "properties": {"density": {"bar": "met", "least_change_taken_as_resolved": "10%"}, "Young's modulus": {"bar": "missed, with an error in a change of 20%, against a bar of 13% and 44% for predicting no change", "least_change_taken_as_resolved": "22%"}, "refractive index": {"bar": "missed, with an error in a change of 11%, against a bar of 3.5% and 22% for predicting no change", "least_change_taken_as_resolved": "13%"}, "mean bond length": {"bar": "missed, with an error in a change of 2.7% among films, against a bar of 2% and 22% for predicting no change", "least_change_taken_as_resolved": "4%"}, "mean coordination number": {"bar": "missed, with an error in a change of 13% (15% among films), against a bar of 10% and 69% for predicting no change", "least_change_taken_as_resolved": "17%"}}, "failed": {"Tauc gap, between like materials": "an error in a change of 29%, against a bar of 9% and 24% for predicting no change"}}, "atoms_in_the_cell": {"Ge": 48, "Se": 38, "Te": 14}, "density_g_per_cm3": 4.925, "youngs_modulus_gpa": 24.27, "mean_coordination": 2.92, "mean_bond_length_angstrom": 2.534, "formation_energy_ev_per_atom": -0.071, "bulk_modulus_gpa": 20.178, "shear_modulus_gpa": 9.338, "failures": [], "structure_from_the_learned_potential": {"cubic_cell_side_angstrom": 14.03, "positions_angstrom": {"Ge": [[2.798, 0.113, 9.871], [8.236, 0.677, 4.656], [1.788, 2.852, 0.486], [3.472, 4.706, 0.685], [9.648, 11.238, 9.805], [11.411, 12.133, 5.615], [4.003, 10.574, 4.53], [12.184, 0.319, 8.478], [0.046, 9.297, 7.241], [7.241, 4.522, 13.617], [12.191, 4.486, 13.036], [3.853, 3.246, 4.642], [4.102, 6.316, 11.469], [12.713, 11.134, 13.224], [3.362, 2.544, 9.078], [13.599, 13.614, 13.208], [6.791, 3.945, 6.629], [4.664, 13.307, 4.522], [2.199, 11.16, 12.785], [5.952, 6.11, 2.7], [9.224, 4.713, 10.395], [13.178, 3.776, 3.042], [11.134, 5.387, 2.676], [2.673, 0.768, 1.371], [0.38, 10.743, 9.69], [10.662, 8.635, 11.242], [5.928, 7.395, 5.606], [3.897, 11.058, 8.794], [5.925, 5.743, 9.21], [1.407, 8.768, 5.24], [9.274, 2.143, 10.699], [11.351, 10.613, 2.318], [11.869, 9.78, 6.067], [11.115, 2.853, 5.876], [8.298, 8.624, 6.718], [2.347, 6.996, 0.734], [0.574, 4.383, 11.574], [6.027, 13.121, 2.373], [5.215, 7.854, 13.237], [13.776, 5.699, 6.307], [6.247, 11.161, 7.624], [0.485, 3.286, 7.22], [9.058, 12.859, 6.141], [0.816, 7.221, 2.723], [4.447, 12.488, 12.751], [10.402, 10.718, 14.028], [10.015, 1.899, 0.064], [6.5, 11.317, 13.399]], "Se": [[1.071, 12.906, 11.287], [7.699, 6.0, 11.667], [13.687, 7.179, 8.286], [6.923, 7.191, 0.837], [10.383, 9.514, 7.936], [9.323, 2.787, 4.329], [9.925, 8.47, 13.584], [8.192, 0.066, 2.375], [5.188, 3.86, 2.182], [1.631, 10.936, 4.212], [7.619, 5.901, 4.294], [13.756, 1.976, 9.173], [13.252, 13.082, 6.795], [6.268, 10.851, 1.688], [13.513, 2.497, 1.03], [7.019, 9.171, 8.736], [2.585, 9.762, 10.483], [13.471, 10.083, 1.283], [10.103, 4.422, 0.525], [4.261, 7.38, 3.728], [2.598, 2.125, 6.775], [10.275, 1.544, 7.67], [4.816, 5.494, 6.817], [6.013, 1.083, 5.535], [4.993, 13.288, 10.577], [11.644, 12.772, 3.353], [1.716, 2.314, 12.228], [1.712, 6.571, 12.435], [6.534, 9.414, 12.025], [11.55, 12.901, 10.234], [2.886, 0.954, 3.753], [11.436, 2.24, 11.984], [13.135, 9.362, 11.606], [4.71, 4.221, 12.682], [11.37, 5.133, 6.426], [2.448, 12.771, 7.913], [3.601, 9.017, 0.535], [7.865, 2.129, 12.75]], "Te": [[10.771, 8.647, 3.974], [8.454, 5.716, 8.023], [11.476, 6.002, 10.777], [1.58, 4.72, 3.514], [12.819, 6.643, 1.039], [3.627, 9.061, 6.842], [8.775, 12.516, 12.977], [6.018, 2.953, 9.239], [7.996, 13.105, 8.528], [7.589, 10.946, 5.105], [2.046, 4.835, 9.282], [13.294, 1.846, 4.898], [1.204, 12.705, 1.195], [5.048, 0.555, 0.278]]}}, "structure_relaxed_by_dft": {"cubic_cell_side_angstrom": 14.077, "positions_angstrom": {"Ge": [[2.829, 14.008, 9.806], [8.364, 0.644, 4.618], [1.891, 2.959, 0.593], [3.616, 4.772, 0.663], [9.663, 11.423, 9.868], [11.48, 12.177, 5.632], [4.085, 10.27, 4.503], [12.191, 0.388, 8.498], [14.026, 9.306, 7.076], [7.257, 4.706, 13.644], [12.327, 4.71, 13.197], [4.23, 2.679, 4.881], [4.012, 6.42, 11.523], [12.722, 11.412, 13.175], [3.466, 2.336, 9.081], [13.721, 13.945, 13.135], [7.074, 4.263, 6.0], [4.865, 13.057, 4.568], [1.979, 11.119, 12.727], [6.03, 6.253, 2.763], [9.371, 4.761, 10.431], [13.325, 3.838, 3.197], [11.207, 5.367, 2.971], [2.755, 0.845, 1.452], [0.224, 10.829, 9.571], [10.464, 8.695, 11.264], [5.65, 7.585, 5.93], [3.916, 10.867, 8.968], [5.847, 5.396, 9.238], [1.209, 8.767, 4.959], [9.425, 2.204, 10.851], [11.301, 10.876, 2.241], [11.8, 9.777, 5.946], [11.163, 2.809, 5.915], [8.42, 8.681, 6.826], [2.361, 6.957, 0.8], [0.54, 4.266, 11.579], [6.077, 13.102, 2.339], [5.088, 7.924, 13.371], [13.663, 5.712, 6.19], [6.184, 11.243, 7.564], [0.568, 3.352, 7.182], [9.139, 12.894, 6.149], [1.022, 7.061, 2.903], [4.31, 12.411, 12.883], [10.383, 10.96, 13.985], [10.154, 2.112, 0.192], [6.441, 11.286, 13.4]], "Se": [[1.007, 13.022, 11.155], [7.78, 6.067, 11.629], [13.882, 7.162, 8.128], [6.905, 7.432, 0.913], [10.482, 9.631, 7.985], [9.528, 2.71, 4.184], [10.019, 8.648, 13.705], [8.247, 14.075, 2.344], [5.299, 4.011, 2.219], [1.815, 10.781, 3.827], [7.805, 6.064, 4.279], [13.788, 2.047, 9.136], [13.279, 13.076, 6.914], [6.366, 10.828, 1.649], [13.648, 2.672, 1.1], [6.971, 9.242, 8.712], [2.296, 9.68, 10.531], [13.396, 10.303, 1.188], [10.265, 4.64, 0.693], [4.237, 7.401, 3.838], [2.623, 1.904, 6.82], [10.229, 1.487, 7.653], [4.914, 5.371, 6.76], [6.113, 0.856, 5.652], [4.911, 13.088, 10.645], [11.73, 12.941, 3.385], [1.782, 2.263, 12.392], [1.648, 6.514, 12.573], [6.407, 9.396, 12.015], [11.499, 13.119, 10.306], [2.935, 0.669, 3.837], [11.585, 2.458, 12.136], [12.956, 9.603, 11.525], [4.771, 4.291, 12.67], [11.366, 4.998, 6.769], [2.503, 12.627, 7.901], [3.424, 9.097, 0.594], [8.014, 2.309, 12.895]], "Te": [[10.518, 8.912, 3.798], [8.321, 5.714, 8.083], [11.577, 6.155, 10.866], [1.701, 4.631, 3.706], [12.913, 6.827, 1.509], [3.335, 8.877, 6.84], [8.633, 12.616, 12.87], [6.038, 2.625, 9.205], [7.982, 13.161, 8.509], [7.579, 11.042, 5.097], [2.238, 4.625, 9.365], [13.393, 1.833, 5.0], [1.191, 12.92, 1.088], [5.086, 0.5, 0.265]]}}, "run_times": ["melt and quench on a learned NEP in LAMMPS, and an anneal on PET-MAD-S 1.6, 6 runs (100 atoms): 741 to 1,257 s each on 4 vCPUs (AMD EPYC, Intel Xeon).", "r²SCAN+rVV10 relaxation in VASP, 6 runs (100 atoms): 413 to 1,006 s each on 16 vCPUs (AMD EPYC, Intel Xeon).", "r²SCAN response to a field in VASP, with no result, 2 runs: 92 to 5,742 s each on 16 vCPUs (AMD EPYC).", "r²SCAN+rVV10 elastic constants in VASP, 6 runs (100 atoms): 644 to 1,448 s each on 16 vCPUs (AMD EPYC, Intel Xeon).", "HSE06 levels in VASP, 4 runs (100 atoms): 111 to 236 s each on 16 vCPUs (AMD EPYC, Intel Xeon).", "r²SCAN optical spectrum in VASP, 4 runs (100 atoms): 358 to 863 s each on 16 vCPUs (AMD EPYC, Intel Xeon).", "r²SCAN response to a field in VASP, 2 runs (100 atoms): 2,691 to 2,714 s each on 16 vCPUs (AMD EPYC).", "r²SCAN+rVV10 force constants in VASP, 2 runs (100 atoms): 473 to 790 s each on 16 vCPUs (AMD EPYC, Intel Xeon)."]}